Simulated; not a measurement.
{"material": "Pb(001) on RuSi(110) (caesium chloride structure)", "family": "metal films on silicides and a germanide", "design": {"metal": "Pb(001)", "substrate": "RuSi(110)"}, "interface": "Pb(001) on RuSi(110) (caesium chloride structure)", "metal_structure": "fcc", "model": "A clean film on a clean face, at 0 K. It is strained to a common cell with at least six of its atoms to a layer, and never to a smaller one or a multiple of that, even where the two lattices match, so it usually meets the face at many different sites. The work of adhesion is the work to part them, or twice the metal's surface energy if that is less. The contact angle follows from it by the Young–Dupré equation.", "method": "r²SCAN+rVV10 with PAW at 450 eV, in the DFT code. The learned potential PET-MAD searched for the face's reconstruction and the film's placing, and DFT relaxed the lowest that it found, with the ceramic's lower half held and the film's outer layers rigid. There is no dipole correction. Each material's crystal and surface energy, and an insulator's band edges, were calculated once beforehand, and aren't among this design's timed runs.", "check_against_measurements": {"summary": "No measurement of wetting was found for these crystals, so the values are unchecked. On insulating oxides and halides, the same method's changes were 0.73 J/m² off, against 0.84 for predicting none.", "properties": {}}, "work_of_adhesion_J_per_m2": 0.93, "work_to_part_J_per_m2": 1.49, "work_to_part_before_sides_relax_J_per_m2": 1.64, "work_to_part_by_PET_MAD_J_per_m2": 1.13, "given_back_as_sides_relax_J_per_m2": {"film": 0.08, "ceramic": 0.07}, "contact_angle_degrees": 0, "metal_surface_energy_J_per_m2": 0.47, "ceramic_surface_energy_mean_of_both_faces_J_per_m2": 2.08, "first_layer_above_highest_ceramic_atom_angstrom": 2.61, "first_layer_to_nearest_ceramic_atom": {"Pb–Si": {"least_angstrom": 2.96, "mean_angstrom": 3.08, "film_atoms": 6, "film_atoms_near_the_least": 6, "near_means_within_angstrom": 0.35}, "Pb–Ru": {"least_angstrom": 2.87, "mean_angstrom": 2.98, "film_atoms": 6, "film_atoms_near_the_least": 5, "near_means_within_angstrom": 0.35}}, "in_the_top_angstrom_of_a_cell_of_the_bare_face": "1 Si and 1 Ru", "area_angstrom2": 71.8, "film_principal_strains": [0.0168, -0.0414], "angle_as_laid_between_film_shortest_in_plane_bond_and_face_shortest_repeat_degrees": 11.4, "k_mesh": [5, 2, 1], "crystals": ["RuSi is indexed in Pm-3m, with a = 2.908 Å, as DFT relaxed it. It started from the Materials Project's entry mp-381, which PET-MAD relaxed first."], "structure_relaxed_by_PET_MAD": {"cell_angstrom": [[-4.113, 2.908, 0.0], [-8.225, -11.632, 0.0], [0.0, 0.0, 27.654]], "elements": ["Si", "Si", "Si", "Si", "Si", "Si", "Ru", "Ru", "Ru", "Ru", "Ru", "Ru", "Si", "Si", "Si", "Si", "Si", "Si", "Ru", "Ru", "Ru", "Ru", "Ru", "Ru", "Si", "Si", "Si", "Si", "Si", "Si", "Ru", "Ru", "Ru", "Ru", "Ru", "Ru", "Si", "Si", "Si", "Si", "Si", "Si", "Ru", "Ru", "Ru", "Ru", "Ru", "Ru", "Pb", "Pb", "Pb", "Pb", "Pb", "Pb", "Pb", "Pb", "Pb", "Pb", "Pb", "Pb", "Pb", "Pb", "Pb", "Pb", "Pb", "Pb", "Pb", "Pb", "Pb", "Pb", "Pb", "Pb"], "positions_angstrom": [[-10.279, -7.267, 5.5], [-6.166, -4.359, 5.5], [-6.166, -7.267, 5.5], [-6.166, -1.45, 5.5], [-10.279, -10.175, 5.5], [-2.054, -1.45, 5.5], [-8.225, -8.726, 5.63], [-8.225, -2.909, 5.63], [-8.225, -5.818, 5.63], [-4.112, -2.909, 5.63], [-4.112, 2.907, 5.63], [-4.112, -0.001, 5.63], [-8.225, -7.27, 7.602], [-4.113, -4.362, 7.602], [-8.225, -4.362, 7.602], [-4.113, -1.454, 7.602], [-8.225, -10.178, 7.602], [-4.113, 1.454, 7.602], [-10.282, -8.724, 7.602], [-6.169, -5.816, 7.602], [-6.169, -8.724, 7.602], [-6.169, -2.908, 7.602], [-2.056, -0.0, 7.602], [-2.056, -2.908, 7.602], [-10.282, -7.272, 9.692], [-6.167, -4.348, 9.696], [-6.172, -7.266, 9.683], [-6.169, -1.452, 9.723], [-2.055, 1.448, 9.682], [-2.059, -1.467, 9.698], [-8.224, -8.722, 9.635], [-4.1, -5.822, 9.635], [-8.235, -5.816, 9.628], [-4.113, -2.907, 9.652], [0.007, 0.005, 9.629], [-4.125, 0.009, 9.636], [-8.24, -7.266, 11.682], [-4.104, -4.421, 11.676], [-8.229, -4.391, 11.684], [-4.119, -1.402, 11.682], [-8.21, -10.173, 11.678], [-4.112, 1.49, 11.688], [-10.276, -8.723, 11.677], [-6.173, -5.836, 11.645], [-10.289, -5.819, 11.681], [-6.153, -2.922, 11.713], [-2.056, 0.018, 11.65], [-6.185, 0.013, 11.715], [-4.857, 0.329, 14.411], [-5.615, 3.888, 14.319], [-7.365, -3.384, 14.427], [-8.172, -0.044, 14.241], [-10.239, -7.31, 14.278], [-10.735, -3.996, 14.3], [-6.796, 1.849, 16.979], [-3.402, 2.359, 16.902], [-9.534, -1.992, 16.964], [-6.115, -1.522, 17.039], [-12.278, -5.889, 16.907], [-8.83, -5.421, 16.926], [-4.754, 0.422, 19.677], [-5.44, 3.814, 19.677], [-7.496, -3.456, 19.677], [-8.181, -0.063, 19.677], [-10.238, -7.333, 19.677], [-10.923, -3.941, 19.677], [-6.81, 1.876, 22.154], [-3.383, 2.36, 22.154], [-9.552, -2.002, 22.154], [-6.125, -1.517, 22.154], [-12.294, -5.879, 22.154], [-8.867, -5.395, 22.154]]}, "structure_relaxed_by_DFT": {"cell_angstrom": [[-4.113, 2.908, 0.0], [-8.225, -11.632, 0.0], [0.0, 0.0, 27.654]], "elements": ["Si", "Si", "Si", "Si", "Si", "Si", "Ru", "Ru", "Ru", "Ru", "Ru", "Ru", "Si", "Si", "Si", "Si", "Si", "Si", "Ru", "Ru", "Ru", "Ru", "Ru", "Ru", "Si", "Si", "Si", "Si", "Si", "Si", "Ru", "Ru", "Ru", "Ru", "Ru", "Ru", "Si", "Si", "Si", "Si", "Si", "Si", "Ru", "Ru", "Ru", "Ru", "Ru", "Ru", "Pb", "Pb", "Pb", "Pb", "Pb", "Pb", "Pb", "Pb", "Pb", "Pb", "Pb", "Pb", "Pb", "Pb", "Pb", "Pb", "Pb", "Pb", "Pb", "Pb", "Pb", "Pb", "Pb", "Pb"], "positions_angstrom": [[-10.279, -7.267, 5.5], [-6.166, -4.359, 5.5], [-6.166, -7.267, 5.5], [-6.166, -1.45, 5.5], [-10.279, -10.175, 5.5], [-2.054, -1.45, 5.5], [-8.225, -8.726, 5.63], [-8.225, -2.909, 5.63], [-8.225, -5.818, 5.63], [-4.112, -2.909, 5.63], [-4.112, 2.907, 5.63], [-4.112, -0.001, 5.63], [-8.225, -7.27, 7.602], [-4.113, -4.362, 7.602], [-8.225, -4.362, 7.602], [-4.113, -1.454, 7.602], [-8.225, -10.178, 7.602], [-4.113, 1.454, 7.602], [-10.282, -8.724, 7.602], [-6.169, -5.816, 7.602], [-6.169, -8.724, 7.602], [-6.169, -2.908, 7.602], [-2.056, 0.0, 7.602], [-2.056, -2.908, 7.602], [-10.281, -7.271, 9.685], [-6.169, -4.354, 9.669], [-6.17, -7.273, 9.666], [-6.169, -1.454, 9.692], [-2.055, 1.454, 9.664], [-2.056, -1.463, 9.671], [-8.224, -8.725, 9.626], [-4.099, -5.818, 9.629], [-8.241, -5.816, 9.621], [-4.112, -2.91, 9.644], [0.013, -0.001, 9.621], [-4.127, 0.0, 9.63], [-8.238, -7.276, 11.676], [-4.109, -4.414, 11.667], [-8.238, -4.398, 11.687], [-4.117, -1.415, 11.667], [-8.21, -10.174, 11.678], [-4.104, 1.491, 11.685], [-10.275, -8.726, 11.676], [-6.177, -5.837, 11.63], [-10.288, -5.817, 11.683], [-6.157, -2.928, 11.69], [-2.053, 0.019, 11.63], [-6.178, 0.014, 11.693], [-4.896, 0.353, 14.369], [-5.678, 3.902, 14.286], [-7.325, -3.384, 14.376], [-8.169, -0.028, 14.234], [-10.26, -7.31, 14.256], [-10.687, -3.988, 14.274], [-6.75, 1.823, 16.86], [-3.358, 2.324, 16.817], [-9.596, -1.92, 16.839], [-6.133, -1.502, 16.928], [-12.288, -5.869, 16.693], [-8.895, -5.349, 16.81], [-4.751, 0.425, 19.422], [-5.436, 3.818, 19.422], [-7.493, -3.452, 19.422], [-8.178, -0.06, 19.422], [-10.234, -7.33, 19.422], [-10.92, -3.937, 19.422], [-6.807, 1.879, 21.899], [-3.38, 2.364, 21.899], [-9.549, -1.998, 21.899], [-6.122, -1.514, 21.899], [-12.291, -5.876, 21.899], [-8.864, -5.391, 21.899]]}, "work_of_adhesion_is_capped": "The calculated work to part is larger than the metal's own work of cohesion, so the work of adhesion is the latter. The work to part is the interface's, and a margin of under about 0.1 J/m² doesn't settle which would break first.", "run_times": ["search of a film's placings with PET-MAD (72 atoms): 41 s on 16 vCPUs (AMD EPYC).", "r²SCAN+rVV10 relaxation of a slab, 5 runs (24 to 72 atoms): 26 to 141 s each on 16 vCPUs (AMD EPYC, Intel Xeon)."]}